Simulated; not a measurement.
{"step": "CHNH2* → CNH2* + H*", "face": "CoSi₂(110)", "about": "Part of a network of reactions for the thermal atomic layer deposition of CoSi2 on itself. The slab was cut from the crystal at rev-vdW-DF2's lattice (a = 5.349 Å), and is 7.6 Å thick, with its lowest 60% of atoms held and Co and Si outermost. In rev-vdW-DF2 its surface energy is 16% above that of the lowest face that was tried, (111), at chemical potentials midway between those of the film's equilibria with its two neighbouring solids. In rev-vdW-DF2's tests of this slab with Cl, CO and an adatom, a finer k-mesh than the energies' moved an energy of adsorption by up to 0.03 eV (1.8%), a wider cell (where the site was the same) by 0.02 eV (1.3%), and more held layers by 0.03 eV (1.8%), where the percentages are of those energies' mean size.", "method": "Plane-wave PAW DFT in our DFT code. rev-vdW-DF2 made the structures and vibrations, from starts that learned potentials proposed, and r²SCAN+rVV10, optB88-vdW and RPBE are single points on those structures. optB88-vdW is close kin to rev-vdW-DF2, so their agreement shows little, and RPBE has no dispersion, so it binds large fragments too weakly. A star marks what is adsorbed. Each fragment is alone in its cell on a clean face, where a film that grows is crowded and rough. Energies are electronic, with no zero-point energy unless they say so. The slab is Co30Si60, with its lowest 54 atoms held, in a cell of 1.21 nm² by 25 Å, with a dipole correction. Its k-mesh is 2×2 shifted for structures and 3×3 shifted for energies, which are extrapolated from a Gaussian smearing of 0.2 eV. Each energy had a search for lower electronic states. rev-vdW-DF2's also tested for a magnet, and the other methods have spin only where it found one. Wavenumbers are with the slab held still, so by the reduced mass the stretch of a bond to one of its atoms is too low, by up to about half where that atom is much the lighter. Reactants and products are each at their lowest found, and apart, from runs that aren't among those timed here. Atoms count as bonded within 1.22 times the sum of their covalent radii plus 0.1 Å, and hollows of different stacking aren't told apart.", "search": "The learned potential PET-MAD began 18 scans and 40 guesses with the bonds half made, and refined the lowest, which it also tried at 24 other places. Another learned potential climbed from 32 copies of the lowest tops. DFT tried 2 of the lowest paths, and a lower one may exist. Moves between sites and conformers are taken to be faster than the step. One calculator jumped between all these structures, which is the likely cause of any warning on its trajectory's energy.", "known_errors": ["Against 15 barriers of small molecules on Ru, Rh, Ir and NiAl, derived from measurements (three are those of functionals that match molecular beams, one of them RPBE), the mean absolute error was 0.41 eV (46% of the mean size) in rev-vdW-DF2, 0.50 (55%) in r²SCAN+rVV10, 0.35 (39%) in optB88-vdW and 0.16 (18%) in RPBE. On average rev-vdW-DF2 put the 7 from the gas 0.56 eV (77%) too low, the 5 splittings on the surface 0.29 eV (31%) too low and the 3 recombinations 0.28 eV (22%) too high. In rev-vdW-DF2, 29 differences between them of over 0.2 eV (0.87 on average) were 58% off, and 86% had the right sign. So rev-vdW-DF2 missed our pass mark (0.2 eV and 25%, with differences under 50% off and 85% right in sign). RPBE met it. Trends between faces are barely tested. No measured case had a halogen, a precursor or a large ligand, or was on Mo or a silicide.", "A random 162 steps were searched again on PET-MAD alone, about three times as hard and from another seed. In rev-vdW-DF2 its top was over 0.1 eV lower (about 14% of a typical barrier) in 24, and that much higher in 11. Only 10 of the lower ones were converged saddles that lead to the products, and those were at most 0.5 eV lower.", "As a test of the program alone, VASP made r²SCAN+rVV10 single points on the same structures for 1099 steps of smaller fragments without spin. Its barriers differed from our DFT code's by a mean 0.004 eV (0.6% of their mean size), and by at most 0.03."], "outcome": "The top is a saddle that was converged on DFT's forces, with a negative curvature along its mode. DFT relaxations from its two sides gave the structures before and after it. Those could stop at 0.05 eV/Å, so either may be a shelf and no true minimum.", "top_above_the_reactants_eV": {"rev-vdW-DF2": 0.96, "r²SCAN+rVV10": 1.03, "optB88-vdW": 0.99, "RPBE": 0.92, "range": "0.11 eV, 11% of their mean size (0.07 eV without RPBE)"}, "reaction_energy_eV": {"rev-vdW-DF2": 0.47, "r²SCAN+rVV10": 0.45, "optB88-vdW": 0.48, "RPBE": 0.41, "range": "0.07 eV, 15% of their mean size (0.03 eV without RPBE)", "signs": "agree"}, "rates": {"about": "By transition-state theory, at kT/h over the highest in free energy of the top and the two sides, with no tunnelling, diffusion or count of equivalent paths. Where two fragments meet, a constant is per site, and is to be multiplied by both coverages. The adsorbate's atoms vibrate harmonically on a rigid slab, with imaginary modes and those under 50 cm⁻¹ raised to that, which understates the entropy of what is loosely bound.", "°C": [200, 300, 400], "forward": {"rev-vdW-DF2_zero_point_change_to_the_top_eV": -0.17, "rev-vdW-DF2_prefactor_over_the_top_at_300_°C_per_s": "2.7e+13", "log10_rate_constant_per_s": {"rev-vdW-DF2": [4.8, 6.4, 7.5], "r²SCAN+rVV10": [4.2, 5.9, 7.1], "optB88-vdW": [4.6, 6.2, 7.4], "RPBE": [5.3, 6.8, 7.9], "range": [1.1, 0.9, 0.8], "range_without_RPBE": [0.6, 0.5, 0.4]}}, "backward": {"rev-vdW-DF2_zero_point_change_to_the_top_eV": -0.04, "rev-vdW-DF2_prefactor_over_the_top_at_300_°C_per_s": "8.7e+12", "log10_rate_constant_per_s": {"rev-vdW-DF2": [8.0, 8.9, 9.6], "r²SCAN+rVV10": [7.1, 8.2, 9.0], "optB88-vdW": [7.8, 8.8, 9.4], "RPBE": [7.9, 8.8, 9.5], "range": [0.9, 0.7, 0.6], "range_without_RPBE": [0.9, 0.7, 0.6]}}}, "in_rev-vdW-DF2": {"apart": {"CHNH2*": "C to 1 Co and 1 Si; N to 1 Co", "CNH2*": "C to 1 Co and 1 Si", "H*": "H to 1 Co and 1 Si"}, "along_the_path": {"before": {"eV_against_the_top_on_the_structures_mesh": -0.46, "parting_C1–H2_Å": 1.1, "bonded": "C to 1 Co and 1 Si"}, "top": {"eV_against_the_top_on_the_structures_mesh": 0.0, "parting_C1–H2_Å": 1.57, "bonded": "C to 1 Co and 1 Si; H to 1 Co"}, "after": {"eV_against_the_top_on_the_structures_mesh": -0.41, "parting_C1–H2_Å": 2.68, "bonded": "C to 1 Co and 1 Si; H to 1 Co and 1 Si"}}, "at_the_top": {"bonds_to_the_slab_Å": {"C1–Co(s)": [1.83], "C1–Si(s)": [1.9], "H2–Co(s)": [1.53]}, "own_bonds_Å": {"C1–N3": 1.32, "N3–H4": 1.02, "N3–H5": 1.02}, "bader_charge_e": -0.57, "bader_charges_e": {"C1": -0.19, "H2": -0.06, "N3": -1.14, "H4": 0.41, "H5": 0.41}, "work_function_eV": {"clean": 5.09, "with_it": 4.31}, "d_band_centre_of_the_bonded_atoms_when_clean_eV": -1.17, "largest_move_of_a_slab_atom_Å": 0.24, "wavenumbers_cm-1": "673i 98 193 353 398 464 511 534 601 1135 1416 1590 1869 3364 3480", "structure_Å": "C1 0.00 0.00 1.34; H2 1.27 0.87 1.65; N3 -0.71 -0.02 2.46; H4 -0.90 0.83 2.99; H5 -1.21 -0.86 2.74; Co(s) 0.89 1.11 0.19; Si(s) 0.36 -1.33 0.03"}}, "run_times": ["a search for a fragment's poses with the learned potential PET-MAD (95 atoms): 214 s on 16 vCPUs (Intel Xeon).", "a search for a step's saddles with the learned potential PET-MAD (95 atoms): 2,429 s on 16 vCPUs (Intel Xeon).", "rev-vdW-DF2 search for a saddle and its ends in our DFT code, with the learned potential PET-MAD choosing the steps (95 atoms): 1,337 s on 16 vCPUs (Intel Xeon).", "rev-vdW-DF2 relaxation of a slab in our DFT code (90 atoms): 25 s on 16 vCPUs (AMD EPYC).", "rev-vdW-DF2 single point on a slab in our DFT code, with a search for lower electronic states, 3 runs (90 to 95 atoms): 59 to 524 s each on 16 vCPUs (AMD EPYC, Intel Xeon).", "r²SCAN+rVV10 single point on a slab in our DFT code, with a search for lower electronic states, 2 runs (90 to 95 atoms): 132 to 195 s each on 16 vCPUs (AMD EPYC, Intel Xeon).", "optB88-vdW single point on a slab in our DFT code, with a search for lower electronic states, 2 runs (90 to 95 atoms): 81 to 154 s each on 16 vCPUs (AMD EPYC, Intel Xeon).", "RPBE single point on a slab in our DFT code, with a search for lower electronic states, 2 runs (90 to 95 atoms): 38 to 75 s each on 16 vCPUs (AMD EPYC, Intel Xeon).", "searches for saddles and their ends with a learned potential, and not DFT (95 atoms): 18 s on one shared H100.", "rev-vdW-DF2 force constants of an adsorbate by finite differences in our DFT code (95 atoms): 669 s on 16 vCPUs (Intel Xeon)."]}